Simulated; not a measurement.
{"series": "infrared bands: on several surfaces: SiMe₂(NMe₂)₂ binds at X–H and loses Me as CH₄", "what_changes": "the surface", "about": "These values are gathered from the members' own records, and the series may have further members that aren't given here. A pair of members is compared in the methods that have both. The methods disagree on it if two put it in opposite orders, each by more than any stated margin, and it's otherwise too close to tell if one is within that margin. Signs are counted likewise. A percentage is null where the mean size is within the margin. Agreement between methods doesn't show that they're right.", "quantities": [{"quantity": "the harmonic wavenumber of the mean C–H stretch of CH₃ on N, after the step, in cm⁻¹", "methods_and_checks": ["Plane-wave PAW DFT on slabs in VASP 6.6.1, with each method's force constants at its own minimum, for the atoms around the named group alone. In the quantity's name, M stands for an added group's central atom, A for one of the face's own atoms other than C, N, O or a chalcogen, and Hal for a halogen. A mean is over r²SCAN+rVV10's modes of that motion, by our code's assignment, whatever their phase or intensity, so neither it nor a highest mode need be where a member's band peaks. The other methods' modes are matched to those. Anharmonicity, which these values lack, lowers a stretch of H by about 4%, or more if it's hydrogen-bonded. Against 27 measured bands of groups on oxides and nitrides, mostly as powders or films, r²SCAN+rVV10's wavenumbers (with anharmonicity for stretches of H, and otherwise harmonic) are a median 1.5% off, or 27 cm⁻¹, with 11 too high. 25 are within 6%, and the worst is 9% off. Of 24 differences of 20 cm⁻¹ or more between like bands, 19 have the right sign, and their median error is 60%. 2 more measured bands couldn't be matched with a calculated one. 1 hadn't finished, and couldn't turn the verdict. That missed our marks, which were a median of 2.5%, nine in ten within 6%, four signs in five, and differences to 50%."], "members": [{"member": "amorphous SiO₂ with 4.1 OH per nm²", "r²SCAN+rVV10": 3035.0, "rev-vdW-DF2": 2955.0}, {"member": "α-cristobalite SiO₂(101) with 4.9 single silanols per nm²", "r²SCAN+rVV10": 3030.0, "rev-vdW-DF2": 2945.0, "PBEsol": 2958.0}], "agreement": {"margin": 10.0, "all methods": {"on_each_member's_sign": {"agree": 2, "disagree": 0}, "on_each_pair's_order": {"agree": 0, "disagree": 0, "too_close_to_tell": 1}}, "rev-vdW-DF2 against r²SCAN+rVV10": {"on_each_member's_sign": {"agree": 2, "disagree": 0}, "on_each_pair's_order": {"agree": 0, "disagree": 0, "too_close_to_tell": 1}, "mean_difference": -82.5, "mean_absolute_difference_as_percent_of_the_mean_size": 2.7, "mean_absolute_difference_in_changes_between_members_as_percent_of_their_mean_size": null}}}, {"quantity": "the harmonic wavenumber of the mean C–H stretch of CH₃ on M, after the step, in cm⁻¹", "methods_and_checks": ["Plane-wave PAW DFT on slabs in VASP 6.6.1, with each method's force constants at its own minimum, for the atoms around the named group alone. In the quantity's name, M stands for an added group's central atom, A for one of the face's own atoms other than C, N, O or a chalcogen, and Hal for a halogen. A mean is over r²SCAN+rVV10's modes of that motion, by our code's assignment, whatever their phase or intensity, so neither it nor a highest mode need be where a member's band peaks. The other methods' modes are matched to those. Anharmonicity, which these values lack, lowers a stretch of H by about 4%, or more if it's hydrogen-bonded. Against 27 measured bands of groups on oxides and nitrides, mostly as powders or films, r²SCAN+rVV10's wavenumbers (with anharmonicity for stretches of H, and otherwise harmonic) are a median 1.5% off, or 27 cm⁻¹, with 11 too high. 25 are within 6%, and the worst is 9% off. Of 24 differences of 20 cm⁻¹ or more between like bands, 19 have the right sign, and their median error is 60%. 2 more measured bands couldn't be matched with a calculated one. 1 hadn't finished, and couldn't turn the verdict. That missed our marks, which were a median of 2.5%, nine in ten within 6%, four signs in five, and differences to 50%."], "members": [{"member": "amorphous SiO₂ with 4.1 OH per nm²", "note": "Here it's the mean C–H stretch of CH₃ on Si.", "r²SCAN+rVV10": 3075.0, "rev-vdW-DF2": 2993.0}, {"member": "α-cristobalite SiO₂(101) with 4.9 single silanols per nm²", "note": "Here it's the mean C–H stretch of CH₃ on Si.", "r²SCAN+rVV10": 3067.0, "rev-vdW-DF2": 2983.0, "PBEsol": 3005.0}, {"member": "β-Si₃N₄(0001) with 6.0 NH₂ and 6.0 NH per nm²", "note": "Here it's the mean C–H stretch of CH₃ on Si.", "r²SCAN+rVV10": 3059.0, "rev-vdW-DF2": 2975.0, "PBEsol": 2993.0}], "agreement": {"margin": 10.0, "all methods": {"on_each_member's_sign": {"agree": 3, "disagree": 0}, "on_each_pair's_order": {"agree": 1, "disagree": 0, "too_close_to_tell": 2}}, "rev-vdW-DF2 against r²SCAN+rVV10": {"on_each_member's_sign": {"agree": 3, "disagree": 0}, "on_each_pair's_order": {"agree": 1, "disagree": 0, "too_close_to_tell": 2}, "mean_difference": -83.3, "mean_absolute_difference_as_percent_of_the_mean_size": 2.7, "mean_absolute_difference_in_changes_between_members_as_percent_of_their_mean_size": 12.5}, "PBEsol against r²SCAN+rVV10": {"on_each_member's_sign": {"agree": 2, "disagree": 0}, "on_each_pair's_order": {"agree": 0, "disagree": 0, "too_close_to_tell": 1}, "mean_difference": -64.0, "mean_absolute_difference_as_percent_of_the_mean_size": 2.1, "mean_absolute_difference_in_changes_between_members_as_percent_of_their_mean_size": null}}}, {"quantity": "the harmonic wavenumber of the highest heavy-atom stretch of CH₃ on N, after the step, in cm⁻¹", "methods_and_checks": ["Plane-wave PAW DFT on slabs in VASP 6.6.1, with each method's force constants at its own minimum, for the atoms around the named group alone. In the quantity's name, M stands for an added group's central atom, A for one of the face's own atoms other than C, N, O or a chalcogen, and Hal for a halogen. A mean is over r²SCAN+rVV10's modes of that motion, by our code's assignment, whatever their phase or intensity, so neither it nor a highest mode need be where a member's band peaks. The other methods' modes are matched to those. Anharmonicity, which these values lack, lowers a stretch of H by about 4%, or more if it's hydrogen-bonded. Against 27 measured bands of groups on oxides and nitrides, mostly as powders or films, r²SCAN+rVV10's wavenumbers (with anharmonicity for stretches of H, and otherwise harmonic) are a median 1.5% off, or 27 cm⁻¹, with 11 too high. 25 are within 6%, and the worst is 9% off. Of 24 differences of 20 cm⁻¹ or more between like bands, 19 have the right sign, and their median error is 60%. 2 more measured bands couldn't be matched with a calculated one. 1 hadn't finished, and couldn't turn the verdict. That missed our marks, which were a median of 2.5%, nine in ten within 6%, four signs in five, and differences to 50%."], "members": [{"member": "amorphous SiO₂ with 4.1 OH per nm²", "r²SCAN+rVV10": 1200.0, "rev-vdW-DF2": 1173.0}, {"member": "α-cristobalite SiO₂(101) with 4.9 single silanols per nm²", "r²SCAN+rVV10": 1206.0, "rev-vdW-DF2": 1179.0, "PBEsol": 1211.0}, {"member": "β-Si₃N₄(0001) with 6.0 NH₂ and 6.0 NH per nm²", "r²SCAN+rVV10": 1204.0, "rev-vdW-DF2": 1179.0, "PBEsol": 1211.0}], "agreement": {"margin": 10.0, "all methods": {"on_each_member's_sign": {"agree": 3, "disagree": 0}, "on_each_pair's_order": {"agree": 0, "disagree": 0, "too_close_to_tell": 3}}, "rev-vdW-DF2 against r²SCAN+rVV10": {"on_each_member's_sign": {"agree": 3, "disagree": 0}, "on_each_pair's_order": {"agree": 0, "disagree": 0, "too_close_to_tell": 3}, "mean_difference": -26.3, "mean_absolute_difference_as_percent_of_the_mean_size": 2.2, "mean_absolute_difference_in_changes_between_members_as_percent_of_their_mean_size": null}, "PBEsol against r²SCAN+rVV10": {"on_each_member's_sign": {"agree": 2, "disagree": 0}, "on_each_pair's_order": {"agree": 0, "disagree": 0, "too_close_to_tell": 1}, "mean_difference": 6.0, "mean_absolute_difference_as_percent_of_the_mean_size": 0.5, "mean_absolute_difference_in_changes_between_members_as_percent_of_their_mean_size": null}}}, {"quantity": "the harmonic wavenumber of the mean umbrella of CH₃ on N, after the step, in cm⁻¹", "methods_and_checks": ["Plane-wave PAW DFT on slabs in VASP 6.6.1, with each method's force constants at its own minimum, for the atoms around the named group alone. In the quantity's name, M stands for an added group's central atom, A for one of the face's own atoms other than C, N, O or a chalcogen, and Hal for a halogen. A mean is over r²SCAN+rVV10's modes of that motion, by our code's assignment, whatever their phase or intensity, so neither it nor a highest mode need be where a member's band peaks. The other methods' modes are matched to those. Anharmonicity, which these values lack, lowers a stretch of H by about 4%, or more if it's hydrogen-bonded. Against 27 measured bands of groups on oxides and nitrides, mostly as powders or films, r²SCAN+rVV10's wavenumbers (with anharmonicity for stretches of H, and otherwise harmonic) are a median 1.5% off, or 27 cm⁻¹, with 11 too high. 25 are within 6%, and the worst is 9% off. Of 24 differences of 20 cm⁻¹ or more between like bands, 19 have the right sign, and their median error is 60%. 2 more measured bands couldn't be matched with a calculated one. 1 hadn't finished, and couldn't turn the verdict. That missed our marks, which were a median of 2.5%, nine in ten within 6%, four signs in five, and differences to 50%."], "members": [{"member": "amorphous SiO₂ with 4.1 OH per nm²", "r²SCAN+rVV10": 1445.0, "rev-vdW-DF2": 1405.0}, {"member": "α-cristobalite SiO₂(101) with 4.9 single silanols per nm²", "r²SCAN+rVV10": 1449.0, "rev-vdW-DF2": 1409.0, "PBEsol": 1384.0}, {"member": "β-Si₃N₄(0001) with 6.0 NH₂ and 6.0 NH per nm²", "r²SCAN+rVV10": 1446.0, "rev-vdW-DF2": 1407.0, "PBEsol": 1379.0}], "agreement": {"margin": 10.0, "all methods": {"on_each_member's_sign": {"agree": 3, "disagree": 0}, "on_each_pair's_order": {"agree": 0, "disagree": 0, "too_close_to_tell": 3}}, "rev-vdW-DF2 against r²SCAN+rVV10": {"on_each_member's_sign": {"agree": 3, "disagree": 0}, "on_each_pair's_order": {"agree": 0, "disagree": 0, "too_close_to_tell": 3}, "mean_difference": -39.7, "mean_absolute_difference_as_percent_of_the_mean_size": 2.7, "mean_absolute_difference_in_changes_between_members_as_percent_of_their_mean_size": null}, "PBEsol against r²SCAN+rVV10": {"on_each_member's_sign": {"agree": 2, "disagree": 0}, "on_each_pair's_order": {"agree": 0, "disagree": 0, "too_close_to_tell": 1}, "mean_difference": -66.0, "mean_absolute_difference_as_percent_of_the_mean_size": 4.6, "mean_absolute_difference_in_changes_between_members_as_percent_of_their_mean_size": null}}}, {"quantity": "the harmonic wavenumber of the mean umbrella of CH₃ on M, after the step, in cm⁻¹", "methods_and_checks": ["Plane-wave PAW DFT on slabs in VASP 6.6.1, with each method's force constants at its own minimum, for the atoms around the named group alone. In the quantity's name, M stands for an added group's central atom, A for one of the face's own atoms other than C, N, O or a chalcogen, and Hal for a halogen. A mean is over r²SCAN+rVV10's modes of that motion, by our code's assignment, whatever their phase or intensity, so neither it nor a highest mode need be where a member's band peaks. The other methods' modes are matched to those. Anharmonicity, which these values lack, lowers a stretch of H by about 4%, or more if it's hydrogen-bonded. Against 27 measured bands of groups on oxides and nitrides, mostly as powders or films, r²SCAN+rVV10's wavenumbers (with anharmonicity for stretches of H, and otherwise harmonic) are a median 1.5% off, or 27 cm⁻¹, with 11 too high. 25 are within 6%, and the worst is 9% off. Of 24 differences of 20 cm⁻¹ or more between like bands, 19 have the right sign, and their median error is 60%. 2 more measured bands couldn't be matched with a calculated one. 1 hadn't finished, and couldn't turn the verdict. That missed our marks, which were a median of 2.5%, nine in ten within 6%, four signs in five, and differences to 50%."], "members": [{"member": "amorphous SiO₂ with 4.1 OH per nm²", "note": "Here it's the mean umbrella of CH₃ on Si.", "r²SCAN+rVV10": 1277.0, "rev-vdW-DF2": 1249.0}, {"member": "α-cristobalite SiO₂(101) with 4.9 single silanols per nm²", "note": "Here it's the mean umbrella of CH₃ on Si.", "r²SCAN+rVV10": 1279.0, "rev-vdW-DF2": 1245.0, "PBEsol": 1223.0}, {"member": "β-Si₃N₄(0001) with 6.0 NH₂ and 6.0 NH per nm²", "note": "Here it's the mean umbrella of CH₃ on Si.", "r²SCAN+rVV10": 1264.0, "rev-vdW-DF2": 1237.0, "PBEsol": 1207.0}], "agreement": {"margin": 10.0, "all methods": {"on_each_member's_sign": {"agree": 3, "disagree": 0}, "on_each_pair's_order": {"agree": 1, "disagree": 0, "too_close_to_tell": 2}}, "rev-vdW-DF2 against r²SCAN+rVV10": {"on_each_member's_sign": {"agree": 3, "disagree": 0}, "on_each_pair's_order": {"agree": 1, "disagree": 0, "too_close_to_tell": 2}, "mean_difference": -29.7, "mean_absolute_difference_as_percent_of_the_mean_size": 2.3, "mean_absolute_difference_in_changes_between_members_as_percent_of_their_mean_size": null}, "PBEsol against r²SCAN+rVV10": {"on_each_member's_sign": {"agree": 2, "disagree": 0}, "on_each_pair's_order": {"agree": 1, "disagree": 0}, "mean_difference": -56.5, "mean_absolute_difference_as_percent_of_the_mean_size": 4.4, "mean_absolute_difference_in_changes_between_members_as_percent_of_their_mean_size": 6.7}}}, {"quantity": "the harmonic wavenumber of the highest heavy-atom stretch of CH₃ on M, after the step, in cm⁻¹", "methods_and_checks": ["Plane-wave PAW DFT on slabs in VASP 6.6.1, with each method's force constants at its own minimum, for the atoms around the named group alone. In the quantity's name, M stands for an added group's central atom, A for one of the face's own atoms other than C, N, O or a chalcogen, and Hal for a halogen. A mean is over r²SCAN+rVV10's modes of that motion, by our code's assignment, whatever their phase or intensity, so neither it nor a highest mode need be where a member's band peaks. The other methods' modes are matched to those. Anharmonicity, which these values lack, lowers a stretch of H by about 4%, or more if it's hydrogen-bonded. Against 27 measured bands of groups on oxides and nitrides, mostly as powders or films, r²SCAN+rVV10's wavenumbers (with anharmonicity for stretches of H, and otherwise harmonic) are a median 1.5% off, or 27 cm⁻¹, with 11 too high. 25 are within 6%, and the worst is 9% off. Of 24 differences of 20 cm⁻¹ or more between like bands, 19 have the right sign, and their median error is 60%. 2 more measured bands couldn't be matched with a calculated one. 1 hadn't finished, and couldn't turn the verdict. That missed our marks, which were a median of 2.5%, nine in ten within 6%, four signs in five, and differences to 50%."], "members": [{"member": "amorphous SiO₂ with 4.1 OH per nm²", "note": "Here it's the highest heavy-atom stretch of CH₃ on Si.", "r²SCAN+rVV10": 769.0, "rev-vdW-DF2": 748.0}, {"member": "α-cristobalite SiO₂(101) with 4.9 single silanols per nm²", "note": "Here it's the highest heavy-atom stretch of CH₃ on Si.", "r²SCAN+rVV10": 768.0, "rev-vdW-DF2": 747.0, "PBEsol": 750.0}], "agreement": {"margin": 10.0, "all methods": {"on_each_member's_sign": {"agree": 2, "disagree": 0}, "on_each_pair's_order": {"agree": 0, "disagree": 0, "too_close_to_tell": 1}}, "rev-vdW-DF2 against r²SCAN+rVV10": {"on_each_member's_sign": {"agree": 2, "disagree": 0}, "on_each_pair's_order": {"agree": 0, "disagree": 0, "too_close_to_tell": 1}, "mean_difference": -21.0, "mean_absolute_difference_as_percent_of_the_mean_size": 2.7, "mean_absolute_difference_in_changes_between_members_as_percent_of_their_mean_size": null}}}]}